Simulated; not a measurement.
{"formula": "La3ReO8", "space_group": "Cmcm", "property": "band gap under pressure", "method": {"name": "r²SCAN, from cells of slightly less and more volume with the shape and atoms relaxed, at 0 K", "program": "dft", "known_error": "In our tests of r²SCAN on nine mostly stiff crystals without moments, the gap's dE/d ln V was on average 1.0 eV from the measured one and its dE/dP 7 meV per GPa, though a soft crystal's error per GPa can be many times that."}, "notes": ["The slopes leave out spin–orbit coupling, which can change them.", "The remaining notes are on the crystal's structure and ground state.", "The gap in r²SCAN is typically 20 to 30% too narrow, by our tests."], "caution": "Some of these results are doubtful; see the notes after them.", "structure": {"cell": {"a": 8.69, "b": 12.465, "c": 6.23}, "sites": [["La", "4c", 0, 0.1027, 0.25], ["La", "8g", 0.2238, 0.3847, 0.25], ["Re", "4c", 0, 0.6803, 0.25], ["O", "4c", 0, 0.5345, 0.25], ["O", "4c", 0, 0.8365, 0.25], ["O", "8e", 0.1641, 0, 0], ["O", "8f", 0, 0.3042, 0.0472], ["O", "8g", 0.217, 0.6877, 0.25]], "relaxed_in": "r²SCAN", "starting_structure": "a calculated one from the Materials Project"}, "values": {"gap_slope_with_pressure_meV_per_GPa": -6.2, "gap_slope_with_log_volume_eV": 0.8, "least_direct_gap_slope_with_log_volume_eV": 1.27, "hydrostatic_bulk_modulus_GPa": 128}, "ground_state": {"method": "r²SCAN", "program": "dft", "energy_above_hull_meV_per_atom": 17, "band_gap_eV": 2.29, "band_gap_with_spin_orbit_eV": 2.21, "magnetic_order": "none"}, "notes_on_the_results": {"notes": ["With 2% less and more volume (steps of 0.02 in ln V), and the shape and atoms relaxed, the pressure changes by +2.70 and −2.43 GPa, which is a bulk modulus of 128 GPa. Each 1% of volume changes a by 0.18%, b by 0.38% and c by 0.44%.", "The r²SCAN gap changes by −15 meV when squeezed and by +17 meV when stretched, so dE/d ln V is 0.80 eV and dE/dP is −6.2 meV per GPa.", "The least direct gap changes by −25 meV when squeezed and by +26 meV when stretched, so its dE/d ln V is 1.27 eV and its dE/dP is −9.9 meV per GPa.", "A small strain leads to a lower energy, so the structure may be unstable, and these results are for it with its symmetry kept.", "A slope of under 1 eV in the volume is within the method's error, so even its sign is unsure.", "The remaining notes are on the crystal's structure and ground state.", "The crystal's relaxation began in space group P2_1/m with 24 atoms in the primitive cell, and ended within 0.03 Å of the higher symmetry of space group Cmcm.", "The crystal lies 17 meV per atom above another structure of this formula, one built by analogy with a form of Pr₃ReO₈, in space group P2_1/c."]}, "run_times": {"this_property": ["r²SCAN relaxation in a fixed cell, 9 runs (24 atoms, 120 k-points): from 19 s (1 step) to 41 s (7 steps) on 16 vCPUs (AMD EPYC), summing to 4.7 min.", "r²SCAN single point with band energies, 3 runs (24 atoms, 30 k-points): from 10 s (bands at 50 k-points) to 16 s (bands at 51 k-points) on 16 vCPUs (AMD EPYC), summing to 39 s.", "Together these used 86 vCPU-minutes."]}}